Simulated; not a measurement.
{"formula": "SrCaGe", "space_group": "P-62m", "property": "effective masses", "method": {"name": "r²SCAN without spin–orbit coupling or phonons, as the bare bands' conductivity masses, averaged over each edge's carriers at 300 K", "program": "The DFT code and BoltzTraP2 26.3.1", "known_error": "Our tests don't cover masses that fail their checks, or that are from a gap under 0.1 eV."}, "notes": ["Carrier masses, by BoltzTraP2 on the DFT code's bands in r²SCAN without spin–orbit coupling, whose gap is 0.06 eV. They are averaged over the carriers in all of a band edge's valleys at 300 K, with one relaxation time. The figures in these notes are only a guide, and aren't given as values."], "caution": "Some of these results are doubtful; see the notes after them.", "values": {"electron_mass_mₑ": null, "hole_mass_mₑ": null}, "structure": {"cell": {"a": 8.093, "c": 4.858}, "sites": [["Sr", "3f", 0.4183, 0, 0], ["Ca", "3g", 0.7427, 0, 0.5], ["Ge", "1a", 0, 0, 0], ["Ge", "2d", "1/3", "2/3", 0.5]], "relaxed_in": "r²SCAN", "starting_structure": "a calculated one from the Open Quantum Materials Database"}, "ground_state": {"method": "r²SCAN", "program": "dft", "energy_above_hull_meV_per_atom": 42, "magnetic_order": "none"}, "notes_on_the_results": {"notes": ["Electrons, whose edge lies at Γ: 0.61 mₑ in the ab plane and 0.023 along c, with a harmonic mean of 0.065. Their density-of-states mass, with all bands and valleys, is 0.17 mₑ. At the edge's own wavevector, the next band lies 0.87 eV higher. Among the states within 0.1 eV of the edge, that vertical distance falls to about 0.79 eV.", "Holes, whose edge lies at Γ: 1.60 mₑ in the ab plane and 0.030 along c, with a harmonic mean of 0.086. Their density-of-states mass, with all bands and valleys, is 0.36 mₑ. At the edge's own wavevector, the next band lies 0.46 eV lower. Among the states within 0.1 eV of the edge, that vertical distance falls to about 0.36 eV.", "With a gap under 0.1 eV the masses are unsure, since a slight error in the levels could close it, or change a light mass greatly.", "The remaining notes are on the crystal's structure and ground state.", "The crystal lies 42 meV per atom above another structure of this formula, a measured one (COD 1528698) in space group Pnma.", "In r²SCAN, a gap as narrow as this crystal's is often half the real one, or less."]}, "run_times": {"this_property": ["r²SCAN single point with band energies, 3 runs (9 atoms, 200 k-points): from 25 s (bands at 52 k-points) to 31 s (bands at 59 k-points) on 4 vCPUs (AMD EPYC), summing to 85 s.", "r²SCAN single point with band energies, 3 runs (9 atoms, 200 k-points): from 14 s (bands at 98 k-points) to 20 s (bands at 320 k-points) on 16 vCPUs (AMD EPYC), summing to 49 s.", "BoltzTraP2, band interpolation and Boltzmann transport (9 atoms, 5 bands, 206 irreducible k-points): 18 s on 4 vCPUs (AMD EPYC).", "Together these used 20 vCPU-minutes."]}}